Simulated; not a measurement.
{"formula": "BaIn2Ga", "space_group": "Amm2", "property": "plasma frequency and Fermi velocity", "method": {"name": "r²SCAN", "program": "The DFT code and BoltzTraP2 26.3.1", "known_error": "In our tests on 28 metals, its plasma frequencies missed the measured ones by 13% in the median and were mostly too high, most of all in the magnets Fe and FeSn, at 1.7 and 2.6 times the measured."}, "notes": ["BoltzTraP2 interpolated the bands from 2944 irreducible k-points. The sums over the Fermi surface are at 300 K, without spin–orbit coupling. The plasma frequency is Drude's, unscreened. All electrons are taken to have one mean free path λ, which isn't calculated. Correlations that make electrons heavier are left out."], "values": {"plasma_frequency_eV": 3.64, "rms_fermi_velocity_1e5_m_per_s": 5.84, "resistivity_times_mean_free_path_1e-16_ohm_m2": 23.6, "lowest_plasma_frequency_eV": 3.25, "highest_plasma_frequency_eV": 3.83, "resistivity_times_mean_free_path_along_best_axis_1e-16_ohm_m2": 21.1, "resistivity_times_mean_free_path_along_worst_axis_1e-16_ohm_m2": 29.7}, "structure": {"cell": {"a": 7.49, "b": 5.096, "c": 12.009}, "sites": [["Ba", "2a", 0, 0, 0], ["Ba", "2b", 0.5, 0, 0.1949], ["In", "2a", 0, 0, 0.2939], ["In", "2b", 0.5, 0, 0.895], ["In", "4c", 0.2999, 0, 0.4861], ["Ga", "4c", 0.1848, 0, 0.7149]], "relaxed_in": "r²SCAN", "starting_structure": "a calculated one from the Alexandria database"}, "ground_state": {"method": "r²SCAN", "program": "dft", "energy_above_hull_meV_per_atom": 127, "magnetic_order": "none"}, "notes_on_the_results": {"notes": ["The plasma frequency is 3.83 eV along a, 3.83 along c and 3.25 along b, with a root mean square of 3.64. On their own k-mesh, these sums have 0.43 states per eV and atom at the Fermi level.", "The resistivity times λ is 21.1 × 10⁻¹⁶ Ω m² along a, 21.8 along c and 29.7 along b, with a harmonic mean of 23.6."]}, "run_times": {"this_property": ["r²SCAN single point with band energies (8 atoms, 192 k-points, bands at 70 k-points): 28 s on 4 vCPUs (AMD EPYC).", "r²SCAN single point with band energies, 8 runs (8 atoms, 192 k-points): from 14 s (bands at 172 k-points) to 1.8 min (bands at 2,944 k-points) on 16 vCPUs (AMD EPYC), summing to 4.5 min.", "BoltzTraP2, band interpolation and Boltzmann transport, 5 runs (8 atoms): from 4 s (5 bands, 70 irreducible k-points) to 63 s (6 bands, 2,944 irreducible k-points) on 4 vCPUs (AMD EPYC), summing to 89 s.", "Together these used 80 vCPU-minutes."]}}